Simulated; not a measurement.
{"formula": "PbHgNpBr6", "space_group": "P-31c", "property": "orbital make-up of the electronic states", "method": {"name": "r²SCAN+rVV10, with Löwdin's projections of the states", "program": "our DFT code", "known_error": "In our tests on 61 crystals, our DFT code and VASP agreed within 0.05 eV on a centre and 1 point on a share nine times in ten, but another choice of orbitals often changes a share by 10 to 60% of itself, and typically moves a centre by 0.1 eV, or by 0.3 for an early metal's d and 0.7 for a metal's p."}, "notes": ["Our DFT code projects the states on free atoms' orbitals, made orthogonal by Löwdin's method, and our own script averages over energy, so counts and shares are approximate.", "A shell's centre is the mean energy of the middle 80% of its filled states, over all its element's atoms, and its marks are the means around their 10% and 90% points. Its count includes its share of the bonds, so a formally empty shell has one too.", "Energies are from the valence-band top, and states are counted down to −12 eV, or −17 for Pb 6s, Pb 6p, Hg 5d, Np 6d and Br 4p. A shell may have gaps between its marks, so its centre is a mean and needn't be a level. Weight in a distant band can pull a mark far out, and the centre too.", "In reality the 5f states of Np are much changed by spin–orbit coupling and by correlation, which are left out, so their figures are only a rough guide.", "The shares of the highest filled and the lowest empty state are means over any states that are degenerate with them. Those within 0.3 eV can differ, since a flatter band nearby can outweigh that state.", "The d shell of Np is wide enough to take in part of the neighbours' states, so its weight in the filled states can be too high.", "These states are calculated without spin–orbit coupling, which would split Br 4p, Hg 5d and Pb 6p.", "The remaining notes are on the crystal's structure and ground state.", "A partly filled 5f shell has several states in r²SCAN, and a calculation can end in one that is up to 0.1 eV per atom above the lowest, with another gap and another ranking of the magnetic orders.", "The ground state's moments on neptunium are the spins alone, without the orbital moments that spin–orbit coupling brings. The real moments on neptunium, and their order, may be quite different, or they may vanish.", "r²SCAN puts the filled 5f levels of neptunium too high and the empty ones too low, so the real gap may be much wider than r²SCAN's, as it was by 1.5 to 2 eV in our tests of three dioxides.", "r²SCAN+rVV10 can choose the wrong magnetic order, or give one to a crystal that really has none."], "caution": "Some of these results are doubtful; see the notes after them.", "structure": {"cell": {"a": 7.612, "c": 14.004}, "sites": [["Pb", "2c", "1/3", "2/3", 0.25], ["Hg", "2b", 0, 0, 0], ["Np", "2d", "2/3", "1/3", 0.25], ["Br", "12i", 0.0243, 0.3849, 0.6339]], "relaxed_in": "r²SCAN+rVV10", "starting_structure": "a calculated one from the Alexandria database"}, "values": {"filled_shells": {"Pb 6s": {"electrons_per_atom": 2.0, "centre_eV": -7.59, "lower_mark_eV": -8.7, "upper_mark_eV": -1.9}, "Pb 6p": {"electrons_per_atom": 1.3, "centre_eV": null, "lower_mark_eV": null, "upper_mark_eV": -2.7}, "Hg 5d": {"electrons_per_atom": 10.0, "centre_eV": -4.53, "lower_mark_eV": -4.7, "upper_mark_eV": -4.1}, "Np 6d": {"electrons_per_atom": 2.1, "centre_eV": null, "lower_mark_eV": null, "upper_mark_eV": -2.5}, "Np 5f": {"electrons_per_atom": 3.9, "centre_eV": -1.69, "lower_mark_eV": -2.8, "upper_mark_eV": -1.1}, "Br 4p": {"electrons_per_atom": 5.3, "centre_eV": -2.95, "lower_mark_eV": -4.1, "upper_mark_eV": -2.0}}, "shares_within_0.3_eV_of_the_valence_band_top_percent": {"Br 4p": 18, "Np 5f": 9, "Np 6d": 3, "Pb 6p": 1, "the rest": 68}, "shares_within_0.3_eV_of_the_conduction_band_bottom_percent": {"Np 5f": 85, "Br 4p": 12, "the rest": 3}, "shares_of_the_highest_filled_state_percent": {"Br 4p": 27, "Np 5f": 6, "Pb 6p": 2, "Pb 6s": 2, "Np 6d": 1, "the rest": 63}, "shares_of_the_lowest_empty_state_percent": {"Np 5f": 85, "Br 4p": 13, "the rest": 2}}, "ground_state": {"method": "r²SCAN+rVV10", "program": "our DFT code", "energy_above_hull_meV_per_atom": 154, "magnetic_order": "antiferromagnetic", "kind_of_order_is_decided_in_this_method": false}, "notes_on_the_results": {"notes": ["Part of Pb 6p lies far down, among the s bands, which pull its lower mark down to −14.6 eV, and can pull its centre too, which comes out at −4.82 eV, so neither is given as a value.", "Part of Np 6d lies far down, among the s bands, which pull its lower mark down to −15.2 eV, and can pull its centre too, which comes out at −5.14 eV, so neither is given as a value.", "The rest of the states lies in shells that aren't named, such as most elements' outer s, or in no orbital, as between the atoms. At the valence-band top it is so large that the named shells are a poor description. Most metals' empty p shells aren't projected on, so their neighbours' counts and shares take in part of that weight.", "The remaining notes are on the crystal's structure and ground state.", "The crystal's relaxation moved far from the starting structure.", "The crystal's strongest bonds, judged by their lengths, formed layers before its relaxation, and now form a three-dimensional network.", "The magnetic order is undecided, since the lowest states are too close to rank with confidence. The spins lie 7.6 Å or more apart and hardly couple, so they would be paramagnetic at all but the lowest temperatures.", "The gap depends on the order: in r²SCAN+rVV10 and on the same k-points, another state, with a net moment of 3.0 μB per formula unit, has a gap that is 0.06 eV narrower."]}, "run_times": {"this_property": ["Our DFT code, r²SCAN+rVV10 single point with density of states (18 atoms, 75 k-points, 324-point k-mesh for the density of states, spin-polarised): 4.0 min on 16 vCPUs (Intel Xeon)."]}}